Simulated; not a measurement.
{"series": "Films of Al2Lu (C15) with diffuse faces", "what_changes": "the face and the current's direction", "about": "These values are gathered from the members' own records, and the series may have further members that aren't given here. A pair of members is compared in the methods that have both. The methods disagree on it if two put it in opposite orders, each by more than any stated margin, and it's otherwise too close to tell if one is within that margin. Signs are counted likewise. A percentage is null where the mean size is within the margin. Agreement between methods doesn't show that they're right.", "quantities": [{"quantity": "the resistivity at 10 nm and 295 K, in µΩ cm", "methods_and_checks": ["Plane-wave PAW DFT, on perfect crystals, each at its functional's own 0 K lattice. Each film or square line is a flawless single crystal at 295 K, with the bulk's bands, and with walls that are assumed to scatter every electron diffusely. Grain boundaries, liners, surface states and confinement are left out, so the narrowest widths only show that model's limit. It's solved in the relaxation-time approximation, in which each state takes the transport time of the nearest patch of the Fermi surface in the bulk's full Boltzmann solution for scattering by phonons. A mean is over 192 evenly spread orientations, as for long grains in series. This model passed its lab check on elemental metals' films. With diffuse faces the main method differed from 16 measured rises in resistivity of thin single-crystal films, of 6 elemental metals and nearly all from one laboratory, by 39% on average (12 too low), where our limit for passing is 50%, and gave about half of the one magnet's. It differed from 12 less certain values by a factor of 1.5 on average. An earlier study of this model missed a stricter limit on more films. Lines are unchecked. No compound has a firm check. The indices count a conventional cell whose a, b and c are 7.70, 7.70 and 7.70 Å."], "members": [{"member": "(001), with the current along [110]", "r²SCAN": 27.0, "PBEsol": 30.7, "RPBE": 29.4, "r²SCAN with spin–orbit coupling": 27.4}, {"member": "(001), with the current at right angles to [110]", "r²SCAN": 27.0, "PBEsol": 30.7, "RPBE": 29.4, "r²SCAN with spin–orbit coupling": 27.4}, {"member": "(110), with the current along [1-10]", "r²SCAN": 28.4, "PBEsol": 32.4, "RPBE": 30.9, "r²SCAN with spin–orbit coupling": 29.1}, {"member": "(110), with the current at right angles to [1-10]", "r²SCAN": 27.6, "PBEsol": 31.0, "RPBE": 29.8, "r²SCAN with spin–orbit coupling": 27.9}, {"member": "(111), with the current along [10-1]", "r²SCAN": 27.9, "PBEsol": 31.9, "RPBE": 30.4, "r²SCAN with spin–orbit coupling": 28.5}, {"member": "(111), with the current at right angles to [10-1]", "r²SCAN": 27.9, "PBEsol": 31.9, "RPBE": 30.4, "r²SCAN with spin–orbit coupling": 28.5}], "agreement": {"margin": 0.3, "all methods": {"on_each_member's_sign": {"agree": 6, "disagree": 0}, "on_each_pair's_order": {"agree": 9, "disagree": 0, "too_close_to_tell": 6}}, "PBEsol against r²SCAN": {"on_each_member's_sign": {"agree": 6, "disagree": 0}, "on_each_pair's_order": {"agree": 9, "disagree": 0, "too_close_to_tell": 6}, "mean_difference": 3.8, "mean_absolute_difference_as_percent_of_the_mean_size": 13.8, "mean_absolute_difference_in_changes_between_members_as_percent_of_their_mean_size": 42.0}, "RPBE against r²SCAN": {"on_each_member's_sign": {"agree": 6, "disagree": 0}, "on_each_pair's_order": {"agree": 11, "disagree": 0, "too_close_to_tell": 4}, "mean_difference": 2.42, "mean_absolute_difference_as_percent_of_the_mean_size": 8.7, "mean_absolute_difference_in_changes_between_members_as_percent_of_their_mean_size": 19.0}, "r²SCAN with spin–orbit coupling against r²SCAN": {"on_each_member's_sign": {"agree": 6, "disagree": 0}, "on_each_pair's_order": {"agree": 11, "disagree": 0, "too_close_to_tell": 4}, "mean_difference": 0.5, "mean_absolute_difference_as_percent_of_the_mean_size": 1.8, "mean_absolute_difference_in_changes_between_members_as_percent_of_their_mean_size": 28.0}}}]}